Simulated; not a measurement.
{"material": "Sn(100) on LaInO₃(001) (orthorhombic perovskite structure)", "family": "metal films on oxides and halides", "design": {"metal": "Sn(100)", "substrate": "LaInO3(001)"}, "interface": "Sn(100) on LaInO₃(001) (orthorhombic perovskite structure)", "metal_structure": "β-tin", "model": "A clean film on a clean face, at 0 K. It is strained to a common cell with at least six of its atoms to a layer, and never to a smaller one or a multiple of that, even where the two lattices match, so it usually meets the face at many different sites. The work of adhesion is the work to part them, or twice the metal's surface energy if that is less. The contact angle follows from it by the Young–Dupré equation.", "method": "r²SCAN+rVV10 with PAW at 450 eV, in the DFT code. The learned potential PET-MAD searched for the face's reconstruction and the film's placing, and DFT relaxed the lowest that it found, with the ceramic's lower half held and the film's outer layers rigid. There is no dipole correction. Each material's crystal and surface energy, and an insulator's band edges, were calculated once beforehand, and aren't among this design's timed runs.", "check_against_measurements": {"summary": "The work of adhesion was compared with published wetting, mostly read at second hand (Harding 1970, Ogino 1973, Li 1992, Gladkikh 2015, and others). Nearly all is of liquid drops, whose works were divided by 0.78, the median ratio of the liquids' measured tensions to the calculated surface energies. On 46 pairs, changes were 0.73 J/m² off, against 0.84 for predicting none, but changes of substrate alone were no better than predicting none, and Fe, Co and Ni on silica came out about 1 J/m² too low. So the least change is supported only for a change of metal. A single contact angle, fitted to all pairs, does better, at 0.60. Pairs that reacted in the laboratory were left out, though some are allowed here, such as Ti on MgO. The angle was not scored, and the height and the barrier are unchecked. Three pairs that were found later, on Y₂O₃ and BaTiO₃, were missed by 0.4 to 0.6 J/m², and leave those figures nearly as they are. Only 16 of the listed crystals were compared, so the rest are unchecked, as are films of Sb, Bi and compounds.", "properties": {"work of adhesion": {"bar": "missed, with an error in a change of 0.73 J/m² where at most 0.45 was allowed, and 73% of signs right where 80% were needed", "least_change_taken_as_resolved": "0.8 J/m²"}}, "failed": {"a work of adhesion's change between two substrates": "an error in a change of 0.68 J/m², against a bar of 0.45 and 0.60 for predicting no change"}}, "known_limit": "The work to part is the strained film's, while the metal's surface energy is the unstrained one. The contact angle, the cap on the work of adhesion and any interface energy therefore mix the two, and may be biased where the strain changes the film's area by over 5%, as it does in this cell. The size of that bias wasn't calculated.", "work_of_adhesion_J_per_m2": 0.9, "work_to_part_J_per_m2": 0.9, "work_to_part_before_sides_relax_J_per_m2": 1.43, "work_to_part_by_PET_MAD_J_per_m2": 0.65, "given_back_as_sides_relax_J_per_m2": {"film": 0.17, "ceramic": 0.36}, "contact_angle_degrees": 59, "metal_surface_energy_J_per_m2": 0.59, "ceramic_surface_energy_mean_of_both_faces_J_per_m2": 1.44, "first_layer_above_highest_ceramic_atom_angstrom": 2.01, "first_layer_to_nearest_ceramic_atom": {"Sn–O": {"least_angstrom": 2.14, "mean_angstrom": 2.89, "film_atoms": 10, "film_atoms_near_the_least": 4, "near_means_within_angstrom": 0.35}, "Sn–La": {"least_angstrom": 3.49, "mean_angstrom": 3.67, "film_atoms": 10, "film_atoms_near_the_least": 8, "near_means_within_angstrom": 0.35}, "Sn–In": {"least_angstrom": 3.08, "mean_angstrom": 3.55, "film_atoms": 10, "film_atoms_near_the_least": 4, "near_means_within_angstrom": 0.35}}, "in_the_top_angstrom_of_a_cell_of_the_bare_face": "3 O, 2 La and 2 In", "area_angstrom2": 97.5, "film_principal_strains": [0.042, 0.0114], "angle_as_laid_between_film_shortest_in_plane_bond_and_face_shortest_repeat_degrees": 15.5, "k_mesh": [4, 2, 1], "electron_barrier_with_HSE06_edges_eV": 1.48, "ceramic_HSE06_gap_on_its_mesh_eV": 4.39, "barrier_range_over_the_middle_atoms_eV": 0.52, "barrier_definition": "The bulk's HSE06 conduction edge, lined up on the electrostatic potential at the slab's middle atoms, less the slab's r²SCAN+rVV10 Fermi level. The range is the span of those atoms' line-ups. That span is between single sites of a thin, relaxed slab, and isn't the mean's error. In 173 test designs the innermost atoms alone moved the mean by at most about 0.25 eV.", "bulk_HSE06_and_r2SCAN_edges_seconds_on_16_CPUs": 162, "crystals": ["LaInO₃ is indexed in Pnma, with a = 5.934 Å, b = 8.219 Å, c = 5.718 Å, as DFT relaxed it. It started from the Crystallography Open Database's entry 2013696, which PET-MAD relaxed first."], "structure_relaxed_by_PET_MAD": {"cell_angstrom": [[5.934, 0.0, 0.0], [0.0, 16.438, 0.0], [0.0, 0.0, 32.203]], "elements": ["O", "O", "O", "O", "O", "O", "La", "La", "In", "In", "In", "In", "La", "La", "O", "O", "O", "O", "O", "O", "O", "O", "O", "O", "O", "O", "La", "La", "In", "In", "In", "In", "La", "La", "O", "O", "O", "O", "O", "O", "O", "O", "O", "O", "O", "O", "La", "La", "In", "In", "In", "In", "La", "La", "O", "O", "O", "O", "O", "O", "O", "O", "O", "O", "O", "O", "La", "La", "In", "In", "In", "In", "La", "La", "O", "O", "O", "O", "O", "O", "Sn", "Sn", "Sn", "Sn", "Sn", "Sn", "Sn", "Sn", "Sn", "Sn", "Sn", "Sn", "Sn", "Sn", "Sn", "Sn", "Sn", "Sn", "Sn", "Sn", "Sn", "Sn", "Sn", "Sn", "Sn", "Sn", "Sn", "Sn", "Sn", "Sn", "Sn", "Sn", "Sn", "Sn", "Sn", "Sn", "Sn", "Sn", "Sn", "Sn"], "positions_angstrom": [[3.783, 4.197, 5.5], [3.783, 12.416, 5.5], [3.782, 8.13, 5.5], [3.782, 16.349, 5.5], [0.314, 2.054, 5.646], [0.314, 10.273, 5.646], [2.743, 6.163, 6.271], [2.743, 14.382, 6.271], [5.682, 0.082, 6.353], [5.682, 8.302, 6.353], [5.682, 4.025, 6.353], [5.682, 12.244, 6.353], [2.694, 2.054, 6.011], [2.694, 10.273, 6.011], [0.272, 6.164, 6.522], [0.272, 14.383, 6.522], [1.663, 3.704, 7.445], [1.663, 11.923, 7.445], [1.662, 0.404, 7.445], [1.662, 8.623, 7.445], [4.843, 3.756, 8.256], [4.843, 11.975, 8.256], [4.842, 0.353, 8.255], [4.842, 8.572, 8.255], [3.23, 6.164, 8.518], [3.23, 14.383, 8.518], [0.292, 2.054, 9.151], [0.292, 10.273, 9.151], [2.946, 0.009, 9.166], [2.946, 8.228, 9.166], [2.946, 4.099, 9.167], [2.946, 12.318, 9.167], [5.645, 6.164, 9.259], [5.645, 14.383, 9.259], [2.681, 2.054, 9.793], [2.681, 10.273, 9.793], [1.177, 4.597, 10.318], [1.177, 12.816, 10.318], [1.177, 7.732, 10.318], [1.177, 15.951, 10.318], [4.122, 4.606, 10.963], [4.124, 12.832, 10.928], [4.122, 7.705, 10.946], [4.123, 15.944, 10.945], [5.629, 2.057, 11.472], [5.632, 10.266, 11.473], [2.644, 6.153, 11.96], [2.623, 14.388, 11.886], [5.898, 0.02, 12.061], [5.905, 8.216, 12.055], [5.907, 4.103, 12.08], [5.894, 12.318, 12.033], [3.233, 2.067, 12.179], [3.235, 10.266, 12.166], [0.243, 6.166, 12.7], [0.236, 14.383, 12.611], [1.754, 3.604, 13.224], [1.727, 11.816, 13.196], [1.732, 0.508, 13.216], [1.744, 8.747, 13.236], [4.694, 3.608, 13.841], [4.684, 11.905, 13.815], [4.711, 0.43, 13.872], [4.681, 8.69, 13.806], [3.205, 6.174, 14.303], [3.171, 14.381, 14.228], [6.208, 2.052, 14.903], [6.207, 10.277, 14.806], [2.887, -0.075, 14.987], [2.907, 8.214, 15.045], [2.911, 4.14, 15.034], [2.872, 12.406, 14.974], [5.589, 6.23, 14.936], [5.601, 14.325, 14.832], [2.678, 2.015, 15.552], [2.818, 10.347, 15.599], [0.903, 4.443, 15.843], [0.876, 12.54, 15.833], [0.871, 8.075, 15.858], [0.942, 16.015, 15.886], [9.365, 17.996, 17.644], [9.787, 21.078, 17.893], [9.773, 24.196, 17.872], [9.437, 27.255, 17.686], [9.723, 30.689, 17.749], [6.461, 18.306, 18.565], [6.836, 21.318, 17.96], [6.793, 24.492, 18.024], [6.571, 28.471, 17.912], [6.864, 31.774, 17.916], [6.707, 16.263, 20.92], [6.729, 19.869, 21.032], [6.716, 22.972, 20.957], [6.701, 26.216, 20.874], [6.722, 29.515, 20.905], [9.67, 17.012, 20.894], [9.695, 20.239, 20.805], [9.686, 23.616, 20.831], [9.666, 26.924, 20.896], [9.696, 30.156, 20.686], [9.681, 17.925, 23.77], [9.681, 21.213, 23.77], [9.681, 24.501, 23.77], [9.681, 27.788, 23.77], [9.681, 31.076, 23.77], [6.714, 18.747, 23.77], [6.714, 22.035, 23.77], [6.714, 25.323, 23.77], [6.714, 28.61, 23.77], [6.714, 31.898, 23.77], [6.714, 16.282, 26.704], [6.714, 19.569, 26.704], [6.714, 22.857, 26.704], [6.714, 26.144, 26.704], [6.714, 29.432, 26.704], [9.681, 17.104, 26.704], [9.681, 20.391, 26.704], [9.681, 23.679, 26.704], [9.681, 26.966, 26.704], [9.681, 30.254, 26.704]]}, "structure_relaxed_by_DFT": {"cell_angstrom": [[5.934, 0.0, 0.0], [0.0, 16.438, 0.0], [0.0, 0.0, 32.203]], "elements": ["O", "O", "O", "O", "O", "O", "La", "La", "In", "In", "In", "In", "La", "La", "O", "O", "O", "O", "O", "O", "O", "O", "O", "O", "O", "O", "La", "La", "In", "In", "In", "In", "La", "La", "O", "O", "O", "O", "O", "O", "O", "O", "O", "O", "O", "O", "La", "La", "In", "In", "In", "In", "La", "La", "O", "O", "O", "O", "O", "O", "O", "O", "O", "O", "O", "O", "La", "La", "In", "In", "In", "In", "La", "La", "O", "O", "O", "O", "O", "O", "Sn", "Sn", "Sn", "Sn", "Sn", "Sn", "Sn", "Sn", "Sn", "Sn", "Sn", "Sn", "Sn", "Sn", "Sn", "Sn", "Sn", "Sn", "Sn", "Sn", "Sn", "Sn", "Sn", "Sn", "Sn", "Sn", "Sn", "Sn", "Sn", "Sn", "Sn", "Sn", "Sn", "Sn", "Sn", "Sn", "Sn", "Sn", "Sn", "Sn"], "positions_angstrom": [[3.783, 4.197, 5.5], [3.783, 12.416, 5.5], [3.782, 8.13, 5.5], [3.782, 16.349, 5.5], [0.314, 2.054, 5.646], [0.314, 10.273, 5.646], [2.743, 6.163, 6.271], [2.743, 14.382, 6.271], [5.682, 0.082, 6.353], [5.682, 8.302, 6.353], [5.682, 4.025, 6.353], [5.682, 12.244, 6.353], [2.694, 2.054, 6.011], [2.694, 10.273, 6.011], [0.272, 6.164, 6.522], [0.272, 14.383, 6.522], [1.663, 3.704, 7.445], [1.663, 11.923, 7.445], [1.662, 0.404, 7.445], [1.662, 8.623, 7.445], [4.843, 3.756, 8.256], [4.843, 11.975, 8.256], [4.842, 0.353, 8.255], [4.842, 8.572, 8.255], [3.23, 6.164, 8.518], [3.23, 14.383, 8.518], [0.292, 2.054, 9.151], [0.292, 10.273, 9.151], [2.946, 0.009, 9.166], [2.946, 8.228, 9.166], [2.946, 4.099, 9.167], [2.946, 12.318, 9.167], [5.645, 6.164, 9.259], [5.645, 14.383, 9.259], [2.681, 2.054, 9.793], [2.681, 10.273, 9.793], [1.177, 4.597, 10.318], [1.177, 12.816, 10.318], [1.177, 7.732, 10.318], [1.177, 15.951, 10.318], [4.165, 4.643, 10.913], [4.114, 12.818, 10.932], [4.117, 7.726, 10.93], [4.155, 15.906, 10.924], [5.629, 2.043, 11.498], [5.63, 10.271, 11.484], [2.643, 6.135, 11.96], [2.643, 14.405, 11.96], [5.911, 0.003, 12.063], [5.895, 8.206, 12.026], [5.913, 4.096, 12.059], [5.891, 12.324, 12.018], [3.195, 2.045, 12.241], [3.221, 10.261, 12.175], [0.208, 6.169, 12.664], [0.211, 14.365, 12.623], [1.885, 3.849, 13.024], [1.751, 11.899, 13.152], [1.881, 0.216, 13.048], [1.755, 8.665, 13.15], [4.765, 3.632, 13.859], [4.733, 11.928, 13.846], [4.794, 0.391, 13.921], [4.712, 8.651, 13.807], [3.244, 6.179, 14.35], [3.26, 14.354, 14.412], [6.106, 2.057, 15.049], [6.251, 10.255, 14.751], [2.901, -0.027, 14.971], [2.918, 8.21, 14.982], [2.906, 4.118, 14.953], [2.897, 12.328, 14.962], [5.639, 6.218, 14.881], [5.688, 14.287, 14.844], [2.491, 2.04, 14.996], [2.713, 10.277, 15.319], [0.964, 4.453, 15.845], [0.971, 12.498, 15.948], [0.93, 8.042, 15.861], [1.034, 15.973, 15.954], [9.944, 17.612, 17.865], [9.944, 20.951, 17.8], [9.88, 24.114, 17.88], [9.861, 27.406, 17.848], [9.935, 30.798, 17.955], [7.038, 18.234, 18.459], [6.977, 21.266, 17.967], [6.902, 24.672, 17.994], [6.922, 28.11, 17.956], [7.015, 31.596, 17.952], [7.002, 16.325, 20.895], [6.959, 19.729, 20.987], [6.946, 22.988, 20.945], [6.972, 26.242, 20.909], [6.959, 29.408, 20.808], [9.972, 16.815, 20.687], [9.928, 20.189, 20.656], [9.91, 23.362, 20.711], [9.943, 26.689, 20.731], [9.925, 29.868, 20.723], [9.932, 17.643, 23.66], [9.932, 20.931, 23.66], [9.932, 24.218, 23.66], [9.932, 27.506, 23.66], [9.932, 30.794, 23.66], [6.964, 18.465, 23.66], [6.964, 21.753, 23.66], [6.964, 25.04, 23.66], [6.964, 28.328, 23.66], [6.964, 31.616, 23.66], [6.964, 15.999, 26.593], [6.964, 19.287, 26.593], [6.964, 22.575, 26.593], [6.964, 25.862, 26.593], [6.964, 29.15, 26.593], [9.932, 16.821, 26.593], [9.932, 20.109, 26.593], [9.932, 23.397, 26.593], [9.932, 26.684, 26.593], [9.932, 29.972, 26.593]]}, "notes_on_the_results": {"warnings": ["The ceramic's top, from which the height is taken, is at its highest O, and 0.20 Å above the bare face's. Of the atoms in its outer 1 Å, 3 of 6 O have risen by 0.11 to 0.20 Å, 2 of 6 O have sunk by 0.28 to 0.60 Å and 4 of 4 La have sunk by 0.11 to 0.48 Å. The rest have kept their heights within 0.1 Å."]}, "run_times": ["search of a film's placings with PET-MAD (120 atoms): 155 s on 16 vCPUs (AMD EPYC).", "r²SCAN+rVV10 relaxation of a slab, 5 runs (40 to 120 atoms): 57 to 1,967 s each on 16 vCPUs (AMD EPYC, Intel Xeon).", "r²SCAN+rVV10 levels of a slab (120 atoms): 110 s on 16 vCPUs (AMD EPYC)."]}